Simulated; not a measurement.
{"formula": "BiPS4", "space_group": "Ibca", "property": "an insulator's quasiparticle gap, as photoemission measures it", "method": {"name": "G₀W₀, starting from the crystal as relaxed in r²SCAN+rVV10", "program": "dft", "settings": {"start": "HSE06"}, "as_run": ["G₀W₀ from HSE06, by the DFT code, on the structure that r²SCAN+rVV10 relaxed in the DFT code, with the screening's full dependence on frequency and without spin–orbit coupling or phonons."], "by_quantity": ["band gap, least direct gap: G₀W₀ from HSE06"], "in_general": "One step of many-body perturbation theory corrects a starting functional's band edges for screened exchange and correlation. Excitons, phonons and spin–orbit coupling, which usually lower absorption edges, are left out. Started from r²SCAN it averaged 0.1 eV above 24 simple solids' measured gaps, and started from HSE06 0.3, scattering by 0.2. From r²SCAN, shallow filled d levels left gaps too narrow, by 1.4 eV in CuCl and 0.5 in ZnO, probably partly because our basis is incomplete. The DFT code calculates the quasiparticle levels. Our own scripts extrapolate them in plane waves and k-points, interpolate the corrections onto the crystal's denser bands, and for heavy atoms may estimate spin–orbit coupling from its effect in r²SCAN."}, "notes": ["G₀W₀ from HSE06, by the DFT code, on the structure that r²SCAN+rVV10 relaxed in the DFT code, with the screening's full dependence on frequency and without spin–orbit coupling or phonons."], "values": {"band_gap_by_G₀W₀_from_HSE06_in_eV": 2.66, "least_direct_gap_by_G₀W₀_from_HSE06_in_eV": 2.66, "excess_of_the_least_direct_gap_over_the_band_gap_by_G₀W₀_from_HSE06_in_eV": 0}, "structure": {"cell": {"a": 11.058, "b": 10.6, "c": 19.535}, "sites": [["Bi", "8e", 0, 0.25, 0.1059], ["Bi", "8e", 0, 0.25, 0.3624], ["P", "8c", 0.0366, 0, 0.25], ["P", "8d", 0.25, 0.2814, 0], ["S", "16f", 0.0707, 0.0046, 0.6646], ["S", "16f", 0.0958, 0.1108, 0.4964], ["S", "16f", 0.1409, 0.1584, 0.2578], ["S", "16f", 0.2404, 0.1738, 0.0864]], "relaxed_in": "r²SCAN+rVV10", "starting_structure": "a measured one from the Crystallography Open Database"}, "notes_on_the_results": {"notes": ["Band gap by G₀W₀: 2.66 eV, direct, at the zone-boundary point k = (0, 0, 1). Here k is in the reciprocal axes of the conventional cell.", "In HSE06, G₀W₀'s two edge states lie 2.29 eV apart. With bare exact exchange in place of HSE06's exchange and correlation they would lie 7.8 eV apart, so screening takes back 5.1 eV. The quasiparticles' weights Z are 0.77 at the top and 0.80 at the bottom.", "Convergence: 8 k-points, with the screening and the empty bands cut off at 100 eV, give an unconverged 2.56 eV. Extrapolating the mesh, from 3 and 8 points, changes that by −0.02 eV. Extrapolating the basis, by runs with harder PAW files and cutoffs of up to 260 eV on a coarser mesh, from r²SCAN, and by a remainder that is fitted to higher cutoffs in small cells, changes it by +0.12 eV. The numerical error is about ±0.06 eV, mostly from the basis.", "Spin–orbit coupling narrows r²SCAN's gap by 0.39 eV."], "on_the_method": {"caveats": ["The numerical error is about ±0.06 eV, mostly from the basis."], "uncertainty_of_the_calculation": {"band gap": "0.06 eV"}}}, "run_times": {"this_calculation": ["G₀W₀@HSE06 quasiparticle energies with their ground state, 2 runs (48 atoms, 2,776 bands, 100 eV screening cutoff): 71 s (3 k-points) and 2.5 min (2×2×2 k-mesh) on 60 vCPUs (AMD EPYC).", "G₀W₀@r²SCAN quasiparticle energies with their ground state, 2 runs (48 atoms, 1 k-point): 27 s (2,776 bands, 100 eV screening cutoff) and 45 s (3,005 bands, 105 eV screening cutoff) on 16 vCPUs (AMD EPYC).", "G₀W₀@r²SCAN quasiparticle energies with their ground state, 2 runs (48 atoms, 1 k-point): 1.9 min (5,718 bands, 165 eV screening cutoff) and 8.6 min (11,107 bands, 260 eV screening cutoff) on 60 vCPUs (AMD EPYC).", "r²SCAN+rVV10 single point with band energies (48 atoms, 12 k-points, bands at 1 k-point): 9 s on 16 vCPUs (AMD EPYC).", "r²SCAN single point (48 atoms, 12 k-points): 49 s on 4 vCPUs (AMD EPYC).", "r²SCAN single point (48 atoms, 32 k-points): 18 s on 16 vCPUs (AMD EPYC).", "r²SCAN single point with band energies, 4 runs (48 atoms, 12 k-points): from 8 s (bands at 2 k-points) to 41 s (bands at 37 k-points) on 16 vCPUs (AMD EPYC), summing to 81 s.", "r²SCAN+SOC single point with band energies (48 atoms, 12 k-points, with a search for the band edges over many further k-points): 1.9 min on 16 vCPUs (Intel Xeon).", "Together these used 16 vCPU-hours."]}}